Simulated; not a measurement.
{"formula": "CsYTe3O8", "space_group": "R-3", "property": "Bader charges", "method": {"name": "r²SCAN, with Bader's analysis of the density", "program": "our DFT code", "known_error": "In our tests on over 100 crystals, our DFT code's and VASP's mean charges of an element differed by 0.01 e in the median, and by about 0.3 e at most, in perchlorates, where our DFT code's match a calculation with all the electrons."}, "notes": ["A Bader charge is not an oxidation state: in a salt it's usually smaller, and in an alloy it also counts how the atoms share the space.", "Our own script averages the atoms' charges, and gives any maximum of the density on a bond between two like atoms of a non-metal or metalloid to those atoms.", "The values leave out spin–orbit coupling.", "The remaining notes are on the crystal's structure and ground state.", "The gap in r²SCAN is typically 20 to 30% too narrow, by our tests."], "structure": {"cell": {"a": 7.341, "c": 29.149}, "sites": [["Cs", "6c", 0, 0, 0.1422], ["Y", "3a", 0, 0, 0], ["Y", "3b", 0, 0, 0.5], ["Te", "18f", 0.0011, 0.4972, 0.9402], ["O", "6c", 0, 0, 0.261], ["O", "6c", 0, 0, 0.383], ["O", "18f", 0.0062, 0.2486, 0.9515], ["O", "18f", 0.0413, 0.5244, 0.1227]], "relaxed_in": "r²SCAN", "starting_structure": "a measured one from the Crystallography Open Database"}, "values": {"mean_charges_e": {"Cs": 0.89, "Y": 2.33, "Te": 2.35, "O": -1.29}, "mean_basin_volumes_Å3": {"Cs": 35.8, "Y": 12.7, "Te": 17.0, "O": 15.9}}, "ground_state": {"method": "r²SCAN", "program": "our DFT code", "energy_above_hull_meV_per_atom": 0, "magnetic_order": "none"}, "run_times": {"this_property": ["Our DFT code, r²SCAN single point with Bader charges (26 atoms, 81 k-points): 13 s on 16 vCPUs (AMD EPYC)."]}}